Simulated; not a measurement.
{"material": "amorphous Ta₇₇N₂₃", "nominal_atomic_percent": {"N": 23.0, "Ta": 77.0}, "how_its_cells_were_made": "The learned potential PET-MAD-S 1.6 cooled 6 melts of about 100 atoms (starting temperature 4400 to 4500 K) at 96 to 300 K/ps, with its pressure corrected to DFT's, to 45% of their starting temperature, and then to 300 K in a few ps. VASP, in r²SCAN at one k-point, without spin, then relaxed each glass's atoms and volume at 0 K. Springs keep nitrogen atoms from pairing while a cell is hot, so a real melt might lose that nitrogen as gas. So fast a quench leaves more disorder than a real glass has, and the composition may really crystallise or unmix.", "cell": "Number 5 of 5. One cell's values scatter about the glass's.", "atoms_in_the_cell": {"N": 23, "Ta": 77}, "structure": {"method": "A learned potential's quench, relaxed in r²SCAN by VASP.", "cubic_cell_side_angstrom": 11.582, "positions_angstrom": {"N": [[3.06, 0.35, 7.37], [8.84, 10.61, 1.93], [10.32, 3.64, 8.75], [1.72, 2.01, 10.44], [3.15, 2.74, 5.34], [10.1, 0.59, 7.35], [11.46, 9.99, 6.95], [3.94, 8.76, 10.72], [5.17, 8.26, 7.49], [4.93, 4.73, 2.77], [6.23, 1.15, 3.45], [10.37, 7.29, 6.96], [2.37, 7.29, 8.69], [8.1, 2.42, 7.93], [0.78, 5.46, 5.82], [7.03, 5.34, 7.47], [2.69, 5.67, 11.13], [6.61, 8.94, 4.65], [2.3, 6.08, 2.11], [2.51, 9.31, 1.59], [4.87, 10.55, 2.47], [8.3, 4.31, 11.13], [9.75, 2.7, 1.28]], "Ta": [[9.64, 11.0, 11.53], [5.17, 0.21, 7.27], [3.4, 0.62, 9.51], [6.84, 11.53, 1.74], [8.17, 9.14, 9.88], [0.95, 3.2, 5.73], [0.88, 10.44, 1.15], [9.71, 0.87, 2.32], [3.98, 10.47, 0.47], [5.52, 10.85, 4.64], [5.07, 9.5, 9.13], [5.22, 2.12, 5.04], [2.5, 1.81, 0.69], [8.51, 4.29, 1.86], [11.06, 5.25, 7.45], [6.15, 2.23, 8.9], [8.18, 10.45, 4.1], [8.11, 2.17, 0.02], [2.73, 3.13, 3.34], [3.98, 6.6, 9.78], [11.32, 1.95, 0.11], [11.09, 8.45, 11.27], [9.6, 4.53, 4.61], [8.09, 2.01, 4.17], [11.0, 7.1, 4.92], [5.14, 4.75, 8.03], [10.45, 4.6, 10.74], [6.0, 3.0, 2.22], [2.74, 0.57, 5.24], [2.3, 5.42, 7.61], [0.73, 11.53, 10.26], [8.34, 6.46, 11.23], [6.16, 4.46, 10.85], [8.5, 6.3, 6.48], [1.1, 7.87, 2.58], [2.3, 7.37, 5.41], [6.94, 9.44, 6.76], [4.12, 0.83, 2.73], [7.13, 3.5, 6.42], [0.98, 6.27, 9.97], [5.21, 7.57, 5.56], [9.63, 1.55, 9.26], [0.74, 2.98, 8.94], [0.96, 0.18, 7.48], [6.69, 7.02, 8.73], [10.26, 6.42, 2.07], [0.8, 9.83, 5.07], [9.67, 9.19, 6.12], [10.62, 0.64, 5.03], [5.17, 1.73, 11.53], [8.05, 0.42, 6.79], [3.95, 4.74, 5.46], [0.73, 8.17, 7.58], [3.18, 9.53, 3.61], [3.2, 7.56, 0.77], [6.66, 4.97, 4.16], [6.77, 11.44, 10.2], [3.91, 6.48, 3.29], [5.78, 8.75, 2.69], [1.05, 0.82, 3.03], [3.93, 4.59, 0.9], [3.38, 3.6, 10.0], [10.43, 9.44, 3.04], [11.2, 3.33, 2.67], [10.38, 10.35, 8.69], [2.12, 9.2, 9.77], [6.36, 6.22, 1.74], [8.32, 4.42, 8.92], [3.34, 2.59, 7.39], [8.13, 7.51, 4.02], [1.12, 4.94, 0.89], [9.82, 7.21, 8.98], [8.3, 8.72, 1.33], [3.52, 9.63, 6.75], [9.92, 2.72, 6.81], [5.99, 8.13, 11.38], [1.15, 5.34, 3.77]]}}, "density": {"method": "The volume that VASP's r²SCAN gave after the learned potential's quench.", "known_error": "Against 31 measured amorphous metals it was 3% high on average, and its root-mean-square error in a change was 9%.", "g_per_cm3": 15.2}, "resistivity": {"method": "Calculated by the Kubo–Greenwood formula, in r²SCAN without spin, by our plane-wave PAW DFT code, at 500 eV on a shifted 3×3×3 mesh. The formula's delta function is broadened to a half-width of 0.1 eV at 1/e of its height. The conductivity is averaged over the axes. The structure is VASP's relaxed one, with no thermal motion, so the temperature enters only by the Fermi function. Spin–orbit coupling, localisation beyond the cell, and a real sample's impurities, voids and surfaces are left out.", "known_error": "It narrowly missed our bar on 93 measured amorphous metals with under 40% of Mn, Fe and Co. It was about 10% low on average, and the root-mean-square error of the logarithm was 26% (32% among films), against 53% for one constant. By a split made afterwards, the 71 that are based on transition metals give 21% against 28%, with 83% of clearly different pairs in the right order, where our bar is 85%. All ten that measure over 300 µΩ cm came out at 0.4 to 0.7 of that. Only one of the 93 held nitrogen, and none was a boride or phosphide of an early transition metal.", "at_300_k_microohm_cm": 202.0, "at_other_broadenings_microohm_cm": {"0.05 eV": 214.0, "0.2 eV": 199.0, "0.4 eV": 191.0}, "notes_on_the_results": {"cautions": ["The ten checked alloys that were calculated at over 200 µΩ cm came out at 0.5 to 1.4 of their measured values, and mostly too low."]}}, "density_of_states": {"method": "Our sums over the same levels, in r²SCAN without spin, by our plane-wave PAW DFT code, each broadened by exp(−x²/s²) with s = 0.15 eV, and counting both spins.", "known_error": "It wasn't checked against measurements. A measured Sommerfeld coefficient is larger than the bare one, by the electrons' coupling to vibrations and spins.", "at_the_fermi_level_per_ev_and_atom": 0.51}, "run_times": ["r²SCAN ground state and Kubo–Greenwood sums in our DFT code (100 atoms): 278 s on 16 vCPUs (AMD EPYC)."]}